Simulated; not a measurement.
{"material": "amorphous Ga₀.₈B₀.₂O₁.₀₉N₀.₂₇ on 4H-SiC", "family": "amorphous insulators on GaN and silicon carbide", "design": {"channel": "4H-SiC", "host": "Ga", "guest": "B", "share": 0.2, "nitrogen": 0.2}, "what": "one cell of amorphous Ga₀.₈B₀.₂O₁.₀₉N₀.₂₇", "formula": "Ga44B11N15O60", "method": "Quenched from the melt with the learned potential PET-MAD, which also gave the vibrations, and relaxed with its cell in r²SCAN (our DFT code). The gap with vibrations is from one snapshot, so its difference from the gap at rest is noisy. A gap is at Γ. It passes over one filled level for every 20 anions, and up to as many empty ones that are spread over fewer than ten atoms. The optical permittivity is from r²SCAN in VASP.", "check_against_measurements": {"summary": "Barriers for holes were compared with 18 photoemission values from three groups, mostly of simple oxides on GaN. A change of insulator within one group's values was 0.63 eV off, against 1.03 eV for predicting no change, but among the metal oxides alone it was hardly better than predicting no change. Barriers for electrons failed the same check (1.6 eV off, no better than no change), and oxynitrides, the interface's own dipole and the other properties are unchecked.", "properties": {"barrier for holes": {"bar": "missed, with an error in a change of 0.63 eV, where 0.5 was allowed and predicting no change gives 1.03", "least_change_taken_as_resolved": "0.65 eV"}}, "failed": {"barrier for electrons": "an error in a change of 1.63 eV, against a bar of 0.50 and 1.60 for predicting no change"}}, "known_limit": "Against 12 measured cases on GaN and SiC, ten of this method's conduction edges were within about 0.8 eV, as often high as low. MgO's was about 3 eV too low, and that of an oxide of Al and Ti 1.5 eV too high. So a change in the barrier for electrons between insulators was no better than predicting none.", "caveats": ["By our own rule, a cell is partly crystallised if its cations' strongest Bragg peak is over half a perfect crystal's. Glassy ones have 0.15 to 0.4 of it, and some lie between.", "The hybrid's gaps of these glasses can miss those of real films by about 2 eV either way. Silica's is 9.9 eV against a measured 8.9 (Afanas'ev and Stesmans, 2000), and MgO's barriers on GaN are 2.3 eV for holes and 0.1 for electrons, against a measured 1.2 and 2.8 (Supardan and colleagues, 2019)."], "quench_ps": 15.0, "partly_crystallised": false, "density_g_cm3": 4.471, "optical_permittivity_zz": 3.462, "gap_ev": {"r2scan": 2.282, "hse06": 3.278, "dielectric_dependent_pbe0": 4.364, "dielectric_dependent_pbe0_with_vibrations": 4.311}, "cations": {"B": {"anions_around": 3.091, "median_bond_angstrom": 1.396}, "Ga": {"anions_around": 4.273, "median_bond_angstrom": 1.898}}, "largest_force_left_ev_angstrom": 0.051, "structure_from_learned_potential": {"lattice_angstrom": [[11.77, 0.0, 0.0], [0.0, 11.77, 0.0], [0.0, 0.0, 11.77]], "sites_fractional": [["Ga", 0.6177, 0.0546, 0.4434], ["O", 0.3365, 0.6593, 0.4359], ["O", 0.7016, 0.4828, 0.5909], ["B", 0.9677, 0.6399, 0.4828], ["Ga", 0.5134, 0.7466, 0.0167], ["Ga", 0.7588, 0.1045, 0.1795], ["O", 0.9896, 0.882, 0.9577], ["O", 0.5882, 0.7062, 0.884], ["Ga", 0.3899, 0.8928, 0.1972], ["O", 0.6059, 0.9095, 0.5116], ["O", 0.0508, 0.7064, 0.7348], ["Ga", 0.4338, 0.2775, 0.5867], ["N", 0.7905, 0.6983, 0.7025], ["N", 0.5207, 0.8948, 0.0911], ["Ga", 0.0221, 0.8255, 0.6337], ["O", 0.2314, 0.4452, 0.4015], ["O", 0.2444, 0.8165, 0.3656], ["N", 0.0726, 0.9551, 0.3306], ["Ga", 0.544, 0.6897, 0.2694], ["O", 0.3267, 0.334, 0.6998], ["N", 0.3987, 0.9934, 0.6359], ["N", 0.584, 0.6955, 0.521], ["Ga", 0.1741, 0.5859, 0.0774], ["N", 0.0164, 0.6193, 0.1021], ["Ga", 0.8339, 0.894, 0.9942], ["Ga", 0.0189, 0.0981, 0.3047], ["O", 0.9722, 0.7517, 0.5078], ["Ga", 0.1999, 0.5954, 0.3442], ["O", 0.9531, 0.3832, 0.1116], ["O", 0.6883, 0.0638, 0.6988], ["B", 0.6415, 0.222, 0.0415], ["O", 0.3893, 0.7719, 0.9268], ["Ga", 0.0655, 0.0075, 0.8341], ["Ga", 0.1939, 0.6482, 0.7682], ["Ga", 0.2169, 0.3765, 0.8974], ["Ga", 0.7021, 0.2108, 0.6351], ["N", 0.7381, 0.9163, 0.8724], ["Ga", 0.2429, 0.0536, 0.1003], ["B", 0.0715, 0.3774, 0.1265], ["O", 0.1364, 0.4239, 0.0335], ["Ga", 0.4949, 0.2428, 0.845], ["B", 0.9934, 0.6594, 0.2161], ["Ga", 0.1435, 0.8498, 0.2382], ["O", 0.3321, 0.0366, 0.2452], ["Ga", 0.2625, 0.9563, 0.7033], ["O", 0.115, 0.3421, 0.2226], ["O", 0.1007, 0.1197, 0.1592], ["O", 0.649, 0.0305, 0.2854], ["B", 0.9222, 0.1987, 0.9172], ["O", 0.958, 0.9411, 0.7169], ["O", 0.9471, 0.1635, 0.0295], ["N", 0.2722, 0.5957, 0.1977], ["O", 0.3791, 0.1152, 0.0485], ["Ga", 0.1736, 0.9375, 0.4494], ["N", 0.7186, 0.1669, 0.4854], ["B", 0.0528, 0.1225, 0.0521], ["Ga", 0.5754, 0.4443, 0.6697], ["Ga", 0.8502, 0.428, 0.5657], ["Ga", 0.1968, 0.2294, 0.6752], ["Ga", 0.7836, 0.6633, 0.1526], ["B", 0.3471, 0.7607, 0.3756], ["B", 0.5799, 0.8125, 0.5658], ["O", 0.3505, 0.2994, 0.9181], ["O", 0.9066, 0.3074, 0.889], ["Ga", 0.6515, 0.905, 0.1905], ["Ga", 0.4122, 0.5169, 0.191], ["O", 0.2597, 0.5203, 0.849], ["O", 0.7365, 0.2535, 0.107], ["O", 0.3193, 0.7275, 0.7191], ["N", 0.561, 0.284, 0.6981], ["O", 0.3134, 0.178, 0.5726], ["Ga", 0.8037, 0.2484, 0.3869], ["O", 0.1613, 0.8892, 0.594], ["O", 0.5117, 0.6296, 0.1198], ["O", 0.7937, 0.9557, 0.1332], ["Ga", 0.4192, 0.2789, 0.0616], ["Ga", 0.2614, 0.3393, 0.2828], ["B", 0.3072, 0.0942, 0.3439], ["Ga", 0.7959, 0.3838, 0.1742], ["O", 0.8277, 0.7379, 0.0236], ["O", 0.8903, 0.6569, 0.2641], ["O", 0.1628, 0.0839, 0.7272], ["O", 0.9241, 0.1102, 0.8376], ["Ga", 0.7033, 0.7784, 0.8039], ["O", 0.2156, 0.5447, 0.6342], ["O", 0.1598, 0.6914, 0.9472], ["B", 0.0187, 0.2643, 0.4941], ["O", 0.8644, 0.5811, 0.4949], ["Ga", 0.2467, 0.8236, 0.9607], ["O", 0.045, 0.1677, 0.4412], ["O", 0.311, 0.0245, 0.4427], ["Ga", 0.5068, 0.03, 0.9992], ["O", 0.8321, 0.2965, 0.6654], ["O", 0.8743, 0.1557, 0.2725], ["O", 0.0844, 0.7066, 0.2744], ["Ga", 0.9162, 0.6169, 0.7443], ["O", 0.0638, 0.5742, 0.4533], ["Ga", 0.4752, 0.5817, 0.4725], ["O", 0.925, 0.3309, 0.4581], ["N", 0.5627, 0.2885, 0.9833], ["Ga", 0.5385, 0.9949, 0.7109], ["O", 0.4828, 0.1273, 0.4944], ["N", 0.082, 0.3112, 0.5891], ["Ga", 0.1385, 0.4538, 0.5348], ["O", 0.118, 0.3004, 0.8077], ["O", 0.4601, 0.4426, 0.5495], ["N", 0.2435, 0.8866, 0.1107], ["O", 0.6799, 0.7539, 0.2291], ["O", 0.7529, 0.3752, 0.3156], ["N", 0.3865, 0.3621, 0.1873], ["O", 0.195, 0.9038, 0.8374], ["O", 0.1273, 0.0834, 0.972], ["O", 0.5643, 0.8254, 0.6918], ["Ga", 0.7282, 0.642, 0.5684], ["Ga", 0.8188, 0.0023, 0.768], ["O", 0.9519, 0.4798, 0.6802], ["Ga", 0.4573, 0.7098, 0.7844], ["Ga", 0.9215, 0.5082, 0.0212], ["O", 0.4995, 0.0738, 0.8489], ["B", 0.3784, 0.0759, 0.5418], ["O", 0.6343, 0.1045, 0.0575], ["O", 0.2701, 0.1993, 0.3466], ["O", 0.7758, 0.5156, 0.0896], ["Ga", 0.9954, 0.7239, 0.9725], ["O", 0.5124, 0.5476, 0.3229], ["O", 0.4824, 0.5483, 0.7454], ["Ga", 0.9743, 0.3317, 0.7415], ["N", 0.4416, 0.8005, 0.3135], ["Ga", 0.3397, 0.4869, 0.7096], ["O", 0.95, 0.5859, 0.893]]}, "structure_after_r2scan": {"lattice_angstrom": [[11.541, -0.042, 0.198], [-0.042, 11.742, 0.048], [0.198, 0.048, 11.943]], "sites_fractional": [["Ga", 0.6206, 0.0547, 0.4397], ["O", 0.3384, 0.6594, 0.434], ["O", 0.7067, 0.4841, 0.5975], ["B", 0.9756, 0.6427, 0.4837], ["Ga", 0.5198, 0.7487, 0.0133], ["Ga", 0.7644, 0.11, 0.1764], ["O", 0.9888, 0.8827, 0.9534], ["O", 0.5919, 0.6978, 0.8814], ["Ga", 0.3915, 0.8946, 0.1928], ["O", 0.6056, 0.9103, 0.5111], ["O", 0.0509, 0.706, 0.7363], ["Ga", 0.4354, 0.2737, 0.584], ["N", 0.797, 0.7048, 0.6988], ["N", 0.5273, 0.8959, 0.0881], ["Ga", 0.0153, 0.8246, 0.6373], ["O", 0.2387, 0.4435, 0.398], ["O", 0.2381, 0.8122, 0.3669], ["N", 0.0737, 0.9594, 0.3313], ["Ga", 0.5416, 0.6929, 0.2668], ["O", 0.3253, 0.3278, 0.7007], ["N", 0.3974, 0.9967, 0.6308], ["N", 0.5868, 0.6946, 0.5234], ["Ga", 0.1746, 0.587, 0.0793], ["N", 0.0131, 0.6174, 0.1037], ["Ga", 0.83, 0.8957, 0.9932], ["Ga", 0.022, 0.1031, 0.3067], ["O", 0.9811, 0.7547, 0.5067], ["Ga", 0.2029, 0.5954, 0.3431], ["O", 0.9479, 0.3822, 0.1153], ["O", 0.6888, 0.0592, 0.6968], ["B", 0.6451, 0.2225, 0.0359], ["O", 0.3944, 0.7734, 0.9264], ["Ga", 0.0635, 0.0027, 0.8411], ["Ga", 0.1944, 0.6469, 0.7624], ["Ga", 0.2116, 0.3734, 0.8972], ["Ga", 0.7037, 0.2056, 0.6324], ["N", 0.7306, 0.9147, 0.8765], ["Ga", 0.2454, 0.0541, 0.0992], ["B", 0.0679, 0.3782, 0.1299], ["O", 0.136, 0.4231, 0.0357], ["Ga", 0.4944, 0.2379, 0.8415], ["B", 0.9888, 0.6567, 0.2167], ["Ga", 0.1416, 0.8509, 0.2396], ["O", 0.3332, 0.0372, 0.2425], ["Ga", 0.2593, 0.9564, 0.7011], ["O", 0.1107, 0.3471, 0.2258], ["O", 0.1015, 0.1237, 0.1575], ["O", 0.6479, 0.0365, 0.2812], ["B", 0.9161, 0.1965, 0.9238], ["O", 0.9545, 0.9404, 0.7217], ["O", 0.9436, 0.1638, 0.0343], ["N", 0.2738, 0.5959, 0.1967], ["O", 0.386, 0.1152, 0.0464], ["Ga", 0.169, 0.9347, 0.4503], ["N", 0.7261, 0.1614, 0.4857], ["B", 0.0519, 0.1232, 0.0536], ["Ga", 0.5748, 0.4406, 0.6693], ["Ga", 0.8562, 0.4281, 0.5706], ["Ga", 0.1926, 0.2275, 0.6746], ["Ga", 0.7801, 0.6642, 0.1571], ["B", 0.3453, 0.7621, 0.3747], ["B", 0.5811, 0.812, 0.5653], ["O", 0.3489, 0.3, 0.9177], ["O", 0.8955, 0.3046, 0.895], ["Ga", 0.6537, 0.9093, 0.1904], ["Ga", 0.4165, 0.517, 0.1892], ["O", 0.2513, 0.5174, 0.8429], ["O", 0.7247, 0.2589, 0.116], ["O", 0.3227, 0.7294, 0.7208], ["N", 0.5605, 0.2796, 0.6938], ["O", 0.3088, 0.179, 0.5654], ["Ga", 0.8078, 0.2513, 0.3881], ["O", 0.1584, 0.8903, 0.595], ["O", 0.5178, 0.6338, 0.1193], ["O", 0.8, 0.9605, 0.132], ["Ga", 0.4208, 0.2801, 0.0563], ["Ga", 0.2605, 0.3379, 0.2801], ["B", 0.305, 0.0924, 0.3405], ["Ga", 0.7872, 0.3876, 0.1821], ["O", 0.8275, 0.7416, 0.0306], ["O", 0.8837, 0.6483, 0.2672], ["O", 0.1585, 0.0832, 0.7301], ["O", 0.9185, 0.1068, 0.848], ["Ga", 0.7033, 0.7804, 0.8002], ["O", 0.2202, 0.5441, 0.6303], ["O", 0.1616, 0.6918, 0.9506], ["B", 0.0191, 0.2648, 0.4966], ["O", 0.872, 0.5823, 0.4998], ["Ga", 0.249, 0.8253, 0.9608], ["O", 0.0384, 0.1657, 0.4459], ["O", 0.3109, 0.0238, 0.4391], ["Ga", 0.5177, 0.0291, 0.9926], ["O", 0.833, 0.2921, 0.6674], ["O", 0.877, 0.1616, 0.2709], ["O", 0.0794, 0.7073, 0.2703], ["Ga", 0.9141, 0.6155, 0.7504], ["O", 0.0727, 0.5762, 0.4531], ["Ga", 0.4779, 0.5817, 0.471], ["O", 0.9276, 0.335, 0.4597], ["N", 0.5664, 0.2852, 0.9745], ["Ga", 0.5353, 0.993, 0.7062], ["O", 0.4839, 0.1307, 0.4884], ["N", 0.0831, 0.3117, 0.588], ["Ga", 0.1462, 0.4519, 0.5321], ["O", 0.1116, 0.2989, 0.8088], ["O", 0.4633, 0.4417, 0.5495], ["N", 0.2445, 0.8876, 0.1097], ["O", 0.6818, 0.7607, 0.2349], ["O", 0.7488, 0.3776, 0.324], ["N", 0.3882, 0.3623, 0.1818], ["O", 0.1978, 0.9037, 0.8388], ["O", 0.1269, 0.0826, 0.9735], ["O", 0.5655, 0.8251, 0.6913], ["Ga", 0.7324, 0.643, 0.5705], ["Ga", 0.8149, 0.004, 0.7728], ["O", 0.9497, 0.4783, 0.6885], ["Ga", 0.4594, 0.7051, 0.7863], ["Ga", 0.918, 0.5072, 0.025], ["O", 0.4965, 0.0688, 0.8446], ["B", 0.3767, 0.0774, 0.5359], ["O", 0.6506, 0.1042, 0.0403], ["O", 0.2621, 0.1962, 0.3419], ["O", 0.7688, 0.5172, 0.0957], ["Ga", 0.9956, 0.7237, 0.9756], ["O", 0.5137, 0.5489, 0.3206], ["O", 0.481, 0.5441, 0.7461], ["Ga", 0.967, 0.3303, 0.7488], ["N", 0.4405, 0.8052, 0.3104], ["Ga", 0.3384, 0.4811, 0.708], ["O", 0.9438, 0.5878, 0.8976]]}, "run_times": ["r²SCAN and HSE06 on the channel's crystal in our DFT code (8 atoms): 8 s on 16 vCPUs (Intel Xeon).", "melt, quench and vibrations of the glass with PET-MAD, 6 runs (130 atoms): 2,756 to 4,116 s each on 4 vCPUs (AMD EPYC).", "r²SCAN relaxation of the glass in our DFT code, 6 runs (130 atoms): 317 to 562 s each on 16 vCPUs (Intel Xeon).", "levels of the glass in our DFT code, once with HSE06 and twice with dielectric-dependent PBE0, 6 runs (130 atoms): 560 to 943 s each on 16 vCPUs (Intel Xeon).", "melt and quench of the insulator on the channel with PET-MAD, 10 runs (297 atoms): 691 to 2,737 s each on 16 vCPUs (AMD EPYC, Intel Xeon).", "r²SCAN relaxation of the stack in our DFT code, 10 runs (393 atoms): 170 to 499 s each on 16 vCPUs (Intel Xeon)."]}